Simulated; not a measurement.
{"formula": "Pt3TeO8", "space_group": "P6_3mc", "property": "band gap under pressure", "method": {"name": "r²SCAN, from cells of slightly less and more volume with the shape and atoms relaxed, at 0 K", "program": "dft", "known_error": "In our tests of r²SCAN on nine mostly stiff crystals without moments, the gap's dE/d ln V was on average 1.0 eV from the measured one and its dE/dP 7 meV per GPa, though a soft crystal's error per GPa can be many times that."}, "notes": ["The slopes leave out spin–orbit coupling, which can change them."], "caution": "Some of these results are doubtful; see the notes after them.", "values": {"gap_slope_with_pressure_meV_per_GPa": null, "gap_slope_with_log_volume_eV": null, "least_direct_gap_slope_with_log_volume_eV": null, "hydrostatic_bulk_modulus_GPa": 53.9}, "structure": {"cell": {"a": 6.279, "c": 8.968}, "sites": [["Pt", "6c", 0.1662, 0.8338, 0], ["Te", "2b", "1/3", "2/3", 0.2928], ["O", "2a", 0, 0, 0.1033], ["O", "2b", "1/3", "2/3", 0.896], ["O", "6c", 0.144, 0.856, 0.3797], ["O", "6c", 0.4748, 0.5252, 0.1276]], "relaxed_in": "r²SCAN", "starting_structure": "a calculated one from the Alexandria database"}, "ground_state": {"method": "r²SCAN", "program": "dft", "energy_above_hull_meV_per_atom": 129, "band_gap_eV": 0.4, "band_gap_with_spin_orbit_eV": 0.45, "magnetic_order": "none"}, "notes_on_the_results": {"notes": ["With 2% less and more volume (steps of 0.02 in ln V), and the shape and atoms relaxed, the pressure changes by +1.00 and −1.15 GPa, which is a bulk modulus of 53.9 GPa. Each 1% of volume changes a by −0.05% and c by 1.10%.", "The r²SCAN gap changes by +56 meV when squeezed and by −12 meV when stretched. Those make no single slope. The squeezed side alone gives a dE/d ln V of −2.78 eV and the stretched side −0.61, and neither counts as a result.", "The least direct gap changes by +10 meV when squeezed and by +18 meV when stretched. Those make no single slope. The squeezed side alone gives a dE/d ln V of −0.49 eV and the stretched side 0.91, and neither counts as a result.", "The remaining notes are on the crystal's structure and ground state.", "In r²SCAN, a gap as narrow as this crystal's is often half the real one, or less."]}, "run_times": {"this_property": ["r²SCAN relaxation in a fixed cell, 5 runs (24 atoms, 180 k-points): from 13 s to 25 s (both of those: 4 steps) on 16 vCPUs (AMD EPYC), summing to 1.7 min.", "r²SCAN single point with band energies, 3 runs (24 atoms, 100 k-points, bands at 31 k-points): 8 to 9 s each on 16 vCPUs (AMD EPYC), summing to 25 s.", "Together these used 34 vCPU-minutes."]}}